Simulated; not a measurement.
{"material": "amorphous SiO₂/largely crystalline HfO₂ with an oxide layer of 75% Ac and 25% Sr", "family": "dipole layers between amorphous silica and largely crystalline hafnia", "design": {"dopant": "Ac", "codopant": "Sr", "share": 25}, "added_cations_1e14_per_cm2": {"Ac": 5.44, "Sr": 1.81}, "method": "Learned potentials made this structure. NEP89 quenched the two films, and PET-MAD relaxed them, and then, with every mass set to 25 u, melted the middle of the stack at 5000 K, held it at 3200 K for 4.5 ps, cooled it to 1400 K in 9 ps and then to 100 K, and relaxed it. r²SCAN at 500 eV (PAW, Γ point, dipole correction) then relaxed it for up to 12 steps, towards 0.12 eV/Å. Atoms tagged 0 stayed where the potentials put them, and those tagged 2 moved as one body. The undoped stacks' and crystalline oxides' values were calculated beforehand in the DFT code, with the same PAW files. A threshold shift is the vacuum step of a blank, which is the same stack with a layer of HfO₂, less this stack's.", "check_against_measurements": "This method missed its check: for six elements, differences between mean shifts were 0.32 V off, where 0.25 was allowed and predicting no change gives 0.44. That supports a large change's direction, and not its size. The other quantities are unchecked. No measured shift was compared for Ac. Measured with Sr alone, in other stacks: the most negative of five caps of unknown dose (Kirsch et al., Applied Physics Letters, 2008), whose shifts were 0.25 to 0.6 V in size (Sivasubramani et al., VLSI Symposium 2007).", "limits": "There is no silicon channel, gate metal or fixed charge, and the layer was put at the interface by hand. The potentials have no explicit long-range electrostatics. PET-MAD's energies favour large dipoles more than r²SCAN's do, so it probably exaggerates differences between layers. The slab's free faces can set its gap. The melt's height is fixed by an assumed volume for each oxide, which the added thickness mostly repeats.", "note": "This is one small glass. Its step scatters from glass to glass by 0.6 to 1.2 V, depending on the layer, so only the mean of many is a prediction. A state's shares are as the DFT code divides it among the atoms, and another division would give other shares.", "zero_of_the_shifts": "The blank only adds HfO₂ to HfO₂, which should shift nothing, yet its vacuum step lies 0.26 ± 0.05 V from that of the stack with no layer, for an unknown cause. So the zero of these shifts is unsure by about that much, and those from the blank were mostly more negative than the measured ones.", "threshold_shift_of_all_cells_V": {"mean": -0.721, "standard_error": 0.079, "cells": 128, "mean_from_the_stack_with_no_layer": -0.456}, "r2SCAN": {"vacuum_step_hafnia_less_silica_eV": -2.285, "slab_gap_eV": 3.138, "highest_filled_state_shares": {"Si": 0.04, "O": 0.95, "Hf": 0.0, "Ac": 0.0, "Sr": 0.01}, "lowest_empty_state_shares": {"Si": 0.0, "O": 0.4, "Hf": 0.6, "Ac": 0.0, "Sr": 0.0}, "threshold_shift_V": 0.433, "largest_force_left_eV_per_angstrom": 0.082, "dopants": {"Ac": {"effective_coordination_number": 5.94, "oxygen_bond_angstrom": 2.547, "share_of_its_oxygens_on_Si": 0.35, "share_of_its_oxygens_on_Hf": 0.65}, "Sr": {"effective_coordination_number": 3.82, "oxygen_bond_angstrom": 2.431, "share_of_its_oxygens_on_Si": 0.78, "share_of_its_oxygens_on_Hf": 0.33}}, "Si_O_Si_bridges": 42, "oxygens_on_one_Si": 12, "O_O_bonds": 0}, "structure_from_the_learned_potentials": {"cell_angstrom": [10.5, 10.5, 30.0], "elements": "Si Si Si O O O O O Si O O O O O O O O O Si O Si O O O Si O O O O O Si O Si O O Si Si O Si Si Si O O O Si O O O Si O O Si O Si Si O O O O O O O O Si O O O Si Si O Si Si Hf O O Hf Hf O Hf O O O O O O Hf O Hf O Hf Hf O O Hf Hf O O O O Hf O O Hf O O O O Hf Hf Hf O Hf O O O O O Hf O O O O O Hf O Hf Hf O Hf O O O Hf O Hf O O O O O Hf O O O Ac O Sr O O O O O O O Ac O Ac Ac Ac O O Sr Ac", "tags": "1010001100100101101101001010101101011000111101100110110100011001010110001221222122211212222212121222111211211122111121211121212211112222212111211111111111111111111", "positions_angstrom": [[5.02, 9.496, 10.788], [5.356, 6.507, 6.023], [5.532, 1.625, 9.354], [4.18, 5.397, 5.862], [1.628, 4.806, 5.79], [1.114, 8.47, 7.957], [5.24, 2.514, 10.689], [1.77, 3.254, 14.862], [8.049, 5.33, 6.235], [6.78, 2.412, 8.688], [8.842, 9.376, 16.276], [6.089, 2.103, 6.171], [2.906, 4.525, 8.086], [2.644, 10.004, 16.769], [0.042, 10.028, 6.158], [7.773, 3.169, 11.393], [3.938, 5.019, 10.354], [6.75, 5.894, 5.43], [2.794, 5.602, 9.313], [5.619, 9.397, 12.248], [1.043, 8.726, 6.365], [5.434, 8.142, 9.955], [2.514, 9.02, 5.806], [9.442, 9.755, 8.491], [0.217, 1.689, 9.713], [4.476, 9.098, 7.709], [3.451, 9.815, 10.629], [7.927, 3.803, 6.743], [0.406, 8.408, 13.495], [8.487, 1.21, 6.94], [9.171, 3.973, 10.914], [3.036, 4.455, 12.875], [0.017, 8.71, 9.115], [4.043, 6.743, 12.409], [3.513, 2.834, 6.149], [3.049, 4.162, 14.495], [1.432, 9.64, 13.742], [0.571, 7.324, 5.704], [4.574, 1.642, 6.522], [4.758, 7.742, 8.543], [5.324, 1.948, 14.638], [1.7, 0.064, 12.454], [5.914, 0.163, 9.993], [4.11, 0.85, 14.76], [0.358, 5.767, 6.144], [10.303, 3.223, 10.01], [0.877, 9.174, 10.416], [5.62, 6.753, 7.606], [9.351, 6.058, 8.669], [1.75, 1.278, 10.183], [8.745, 5.143, 9.869], [4.083, 9.208, 6.128], [4.467, 3.338, 14.909], [4.162, 5.238, 11.918], [9.804, 0.37, 7.362], [9.62, 7.442, 9.522], [4.896, 7.964, 5.404], [0.142, 5.61, 7.764], [4.504, 1.344, 8.127], [7.284, 4.216, 16.284], [5.646, 4.597, 12.271], [0.369, 1.413, 8.067], [4.37, 0.25, 5.705], [6.209, 3.112, 11.861], [9.456, 5.36, 5.408], [1.465, 5.811, 10.132], [3.315, 7.041, 8.71], [1.948, 10.339, 10.867], [3.613, 9.987, 15.489], [8.207, 6.273, 7.555], [3.06, 4.377, 6.463], [7.349, 2.369, 7.152], [6.917, 5.699, 17.475], [10.015, 5.215, 24.54], [6.519, 8.022, 24.595], [8.368, 0.209, 20.353], [1.269, 9.173, 24.164], [10.017, 10.465, 24.541], [8.266, 3.923, 24.169], [4.804, 8.025, 18.844], [1.267, 7.703, 22.774], [1.266, 5.179, 22.582], [3.016, 5.216, 24.536], [0.214, 3.961, 20.334], [3.042, 8.942, 21.062], [3.017, 1.34, 23.066], [6.422, 3.871, 20.742], [8.269, 9.172, 24.169], [6.514, 2.773, 24.596], [6.516, 1.336, 23.071], [1.266, 3.923, 24.164], [8.265, 2.452, 22.782], [4.846, 0.151, 19.459], [3.018, 6.59, 23.066], [8.541, 3.643, 20.702], [4.775, 10.429, 22.583], [1.272, 7.672, 19.293], [3.018, 8.026, 24.591], [4.772, 5.18, 22.584], [4.767, 3.923, 24.166], [3.784, 3.657, 19.911], [3.018, 1.525, 20.982], [1.162, 9.102, 20.677], [8.268, 7.702, 22.78], [8.243, 3.758, 18.804], [5.139, 5.394, 18.331], [8.266, 5.176, 22.586], [9.176, 9.269, 14.348], [8.256, 7.482, 20.385], [1.283, 2.15, 20.181], [4.77, 7.704, 22.778], [10.015, 1.337, 23.068], [8.08, 6.998, 18.515], [8.289, 0.739, 18.438], [8.768, 0.416, 13.435], [6.444, 6.681, 20.963], [8.266, 10.427, 22.586], [4.888, 9.046, 20.517], [6.516, 5.213, 24.543], [9.55, 9.066, 20.654], [7.05, 9.164, 20.105], [2.078, 5.329, 18.368], [1.265, 10.429, 22.582], [7.596, 2.494, 17.212], [10.02, 8.025, 24.592], [4.935, 5.222, 20.405], [4.771, 9.173, 24.166], [1.265, 2.452, 22.774], [1.295, 5.722, 20.135], [6.797, 1.334, 20.985], [9.682, 1.77, 20.905], [9.915, 6.42, 20.936], [6.518, 6.587, 23.07], [4.768, 2.454, 22.776], [10.016, 6.588, 23.067], [6.518, 10.463, 24.544], [3.018, 10.466, 24.534], [9.703, 0.861, 10.607], [3.015, 2.776, 24.59], [3.188, 5.443, 15.5], [5.05, 2.027, 20.133], [3.11, 6.178, 20.932], [10.017, 2.775, 24.593], [0.85, 0.212, 19.626], [3.083, 7.32, 17.461], [6.492, 7.078, 16.225], [8.029, 9.962, 11.304], [6.045, 2.144, 13.177], [6.405, 1.544, 15.766], [2.838, 9.094, 14.322], [7.935, 8.145, 13.382], [1.572, 2.313, 18.275], [5.676, 2.408, 18.28], [9.845, 4.38, 12.329], [6.688, 9.314, 17.426], [9.326, 2.121, 16.179], [3.474, 3.507, 17.437], [10.074, 2.365, 13.916], [0.252, 0.433, 17.215], [4.885, 9.048, 15.803], [0.615, 0.086, 14.781], [0.982, 6.256, 12.268], [5.713, 7.568, 13.861]]}, "structure_after_r2SCAN": {"cell_angstrom": [10.5, 10.5, 30.0], "elements": "Si Si Si O O O O O Si O O O O O O O O O Si O Si O O O Si O O O O O Si O Si O O Si Si O Si Si Si O O O Si O O O Si O O Si O Si Si O O O O O O O O Si O O O Si Si O Si Si Hf O O Hf Hf O Hf O O O O O O Hf O Hf O Hf Hf O O Hf Hf O O O O Hf O O Hf O O O O Hf Hf Hf O Hf O O O O O Hf O O O O O Hf O Hf Hf O Hf O O O Hf O Hf O O O O O Hf O O O Ac O Sr O O O O O O O Ac O Ac Ac Ac O O Sr Ac", "tags": "1010001100100101101101001010101101011000111101100110110100011001010110001221222122211212222212121222111211211122111121211121212211112222212111211111111111111111111", "positions_angstrom": [[5.086, 9.473, 10.763], [5.356, 6.507, 6.023], [5.541, 1.613, 9.348], [4.18, 5.397, 5.862], [1.628, 4.806, 5.79], [1.114, 8.47, 7.957], [5.27, 2.501, 10.686], [2.119, 3.313, 14.91], [8.049, 5.33, 6.235], [6.78, 2.412, 8.688], [9.224, 9.329, 16.26], [6.089, 2.103, 6.171], [2.906, 4.525, 8.086], [2.98, 9.938, 16.706], [0.042, 10.028, 6.158], [7.865, 3.119, 11.283], [4.059, 5.035, 10.294], [6.75, 5.894, 5.43], [2.848, 5.59, 9.317], [5.709, 9.402, 12.216], [1.043, 8.726, 6.365], [5.479, 8.121, 9.93], [2.514, 9.02, 5.806], [9.442, 9.755, 8.491], [0.305, 1.71, 9.697], [4.476, 9.098, 7.709], [3.512, 9.77, 10.585], [7.927, 3.803, 6.743], [0.733, 8.337, 13.509], [8.487, 1.21, 6.94], [9.26, 3.948, 10.863], [3.228, 4.444, 12.825], [0.017, 8.71, 9.115], [4.204, 6.752, 12.354], [3.513, 2.834, 6.149], [3.366, 4.212, 14.452], [1.74, 9.592, 13.703], [0.571, 7.324, 5.704], [4.574, 1.642, 6.522], [4.758, 7.742, 8.543], [5.607, 1.975, 14.586], [1.848, 0.06, 12.414], [5.951, 0.156, 9.963], [4.366, 0.915, 14.764], [0.358, 5.767, 6.144], [10.386, 3.252, 9.91], [0.911, 9.194, 10.39], [5.62, 6.753, 7.606], [9.351, 6.058, 8.669], [1.846, 1.278, 10.132], [8.776, 5.136, 9.869], [4.083, 9.208, 6.128], [4.805, 3.398, 14.823], [4.321, 5.257, 11.851], [9.804, 0.37, 7.362], [9.647, 7.432, 9.512], [4.896, 7.964, 5.404], [0.142, 5.61, 7.764], [4.504, 1.344, 8.127], [7.739, 4.273, 16.25], [5.805, 4.598, 12.196], [0.369, 1.413, 8.067], [4.37, 0.25, 5.705], [6.321, 3.102, 11.787], [9.456, 5.36, 5.408], [1.538, 5.754, 10.169], [3.315, 7.041, 8.71], [2.021, 10.328, 10.812], [3.944, 9.995, 15.419], [8.207, 6.273, 7.555], [3.06, 4.377, 6.463], [7.349, 2.369, 7.152], [7.35, 5.771, 17.405], [10.556, 5.274, 24.492], [7.06, 8.081, 24.547], [8.86, 0.238, 20.274], [1.81, 9.232, 24.116], [10.558, 10.524, 24.493], [8.807, 3.982, 24.121], [5.263, 8.081, 18.846], [1.808, 7.762, 22.726], [1.807, 5.238, 22.534], [3.557, 5.274, 24.488], [0.662, 3.999, 20.333], [3.551, 9.002, 21.116], [3.558, 1.398, 23.018], [6.893, 3.96, 20.663], [8.81, 9.231, 24.121], [7.055, 2.832, 24.548], [7.057, 1.395, 23.023], [1.808, 3.982, 24.116], [8.806, 2.511, 22.734], [5.436, 0.218, 19.489], [3.559, 6.648, 23.018], [8.998, 3.56, 20.624], [5.317, 10.488, 22.535], [1.805, 7.711, 19.264], [3.559, 8.084, 24.543], [5.314, 5.238, 22.536], [5.309, 3.982, 24.118], [4.25, 3.736, 19.897], [3.556, 1.586, 20.947], [1.686, 9.138, 20.626], [8.809, 7.761, 22.732], [8.753, 3.602, 18.748], [5.585, 5.464, 18.28], [8.807, 5.235, 22.538], [9.5, 9.247, 14.334], [8.773, 7.529, 20.326], [1.805, 2.186, 20.139], [5.311, 7.762, 22.73], [10.556, 1.396, 23.02], [8.555, 6.992, 18.483], [8.712, 0.729, 18.368], [9.051, 0.431, 13.523], [6.971, 6.725, 20.932], [8.808, 10.486, 22.538], [5.38, 9.092, 20.508], [7.058, 5.272, 24.495], [10.069, 9.127, 20.56], [7.548, 9.198, 20.142], [2.516, 5.364, 18.338], [1.807, 10.487, 22.534], [8.019, 2.516, 17.083], [10.561, 8.084, 24.544], [5.41, 5.314, 20.326], [5.312, 9.232, 24.118], [1.806, 2.511, 22.727], [1.788, 5.758, 20.103], [7.408, 1.521, 20.919], [10.23, 1.738, 20.868], [10.471, 6.54, 20.911], [7.06, 6.646, 23.022], [5.309, 2.513, 22.728], [10.558, 6.647, 23.02], [7.059, 10.522, 24.497], [3.56, 10.525, 24.486], [9.836, 0.926, 10.676], [3.556, 2.834, 24.542], [3.577, 5.532, 15.392], [5.572, 2.137, 20.078], [3.617, 6.249, 20.901], [10.559, 2.834, 24.545], [1.441, 0.246, 19.581], [3.53, 7.362, 17.374], [6.825, 7.115, 16.19], [8.038, 10.212, 11.488], [6.241, 2.096, 13.082], [6.717, 1.604, 15.692], [3.196, 9.119, 14.223], [8.177, 8.237, 13.348], [2.034, 2.37, 18.247], [6.102, 2.492, 18.223], [9.96, 4.311, 12.276], [7.064, 9.374, 17.398], [9.703, 2.118, 16.076], [3.897, 3.589, 17.379], [10.531, 2.296, 13.772], [0.643, 0.478, 17.175], [5.245, 9.101, 15.733], [0.951, 0.024, 14.768], [1.107, 6.178, 12.306], [5.935, 7.548, 13.808]]}, "run_times": ["melt and quench of 2 cells with the learned potential PET-MAD, 64 runs (163 atoms): 2,123 to 6,211 s each on 4 vCPUs (AMD EPYC, Intel Xeon).", "r²SCAN relaxation, 128 runs (163 atoms): 343 to 2,501 s each on 16 vCPUs (AMD EPYC, Intel Xeon).", "HSE06 single point, 4 runs (163 atoms): 776 to 2,224 s each on 16 vCPUs (AMD EPYC, Intel Xeon)."]}